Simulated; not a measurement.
{"series": "Guests put into the same voids of amorphous Ru₃₇Ta₃₇N₂₆, in which only the guest changes", "guest": "In", "host": "amorphous Ru₃₇Ta₃₇N₂₆", "what": "One extra In atom, put in turn into each cell's roomiest void and the roomiest that lies 4.5 Å or more from that, and the lowest way that was found out of the place in which it comes to rest. That can be the site of a host atom, which it has pushed away. These are single hops, often uphill or with neighbours moving too, and not a path across the film.", "method": "Plane-wave PAW DFT in our DFT code, in neutral cells at the host's own lattice, with a Gaussian smearing of 0.1 eV and no vibrational terms. r²SCAN relaxed the atoms to about 0.025 eV/Å, and ran climbing-image elastic bands to 0.06, at the one k-point (¼, ¼, ¼) and without the program's default test that a top has only one unstable direction. Its energies are single points with a search for lower electronic states, on a shifted 2×2×2 mesh, with a smooth cutoff centred on 510 eV, and are extrapolated to no smearing. PBEsol and RPBE have the same structures, scaled to the host's volume in that functional, with no relaxation or search of their own, so a very low barrier can come out negative. They start from r²SCAN's state, or for a foreign guest from V to Ni afresh, with a moment on it.", "search": "The learned potential PET-MAD-S 1.6 let the guest fall, up to six times, to any lower state that it found within 2 Å or behind a barrier under 0.3 eV. It then pulled it in up to 16 directions until it rested in a well 2 Å or more away, and relaxed up to six of those paths. r²SCAN ran up to four of the lowest. From r²SCAN's start, another learned potential then made bands to up to 32 points around the guest, and r²SCAN ran up to three of the lowest. Where r²SCAN met a lower start, both searches proposed again from there, for up to six rounds in all. r²SCAN's lowest band from the last start that moves the guest 1.8 Å or more is given, with any that ends in a well preferred. In 1 of the voids a like guest's result pointed to a much lower path or site, so its path, or its whole structure with this guest in its place, was tried too, with more rounds from any lower start. ", "definitions": "The solution energy is the cell's with the guest, less the host's and that of an atom of the guest's element. Where the host relaxed to a lower state once the guest was taken out, that state is the reference (host_settled_by_eV). The barrier is the path's top over its start, and the top over the element is the sum of those two. Any settling of the glass along the path counts in its top and end. An element's reference is its crystal, relaxed in each functional: body-centred tetragonal In. A rate is (kT/h) exp(−barrier/kT), with that prefactor assumed, for a guest that is already at the start. It ignores the hop back, and so is no rate of diffusion. Neighbours lie within 0.45 Å of the sum of the two covalent radii. Charges and volumes are Bader's, and are null where the program warned of unstable basins at or beside the guest, and for Be, whose charges proved erratic. Moments are Hirshfeld's, and in a host that is otherwise no magnet a small one on the cell alone may be an artefact. atoms_near lists those within 3.6 Å of the guest, by their x, y and z from it in Å. band is at the one k-point, and gives each image's distance of the guest from its start in Å, and its energy in eV. Of the other bands, an unfinished one was usually stopped as too high, so its top is no saddle, and one to no well ends under 0.05 eV below its top. band's_warnings are the program's own codes. estimated_change_at_a_relaxed_volume_eV comes from the pressures and the bulk modulus, and isn't included in any value.", "lab_check": "This missed its check. It rests on three loose measurements of Cu's activation energy, with a mark of 25% on average. The last probably includes the energy of solution, and our mean top over the element is 58% under it. We found no value that we could use for amorphous Ta–N, Ta–Si–N, Ti–Si–N, W–N or a carbide. In 32 scored cases in metallic glasses the same barrier was on average 53% off, and too low in all. So these single hops' barriers and rates shouldn't be taken for those of long-range diffusion. No solution energy was checked.", "known_errors": "Sites differ, so in nitrides and carbides a case's mean solution energy has a standard error of about 0.24 eV (34% of its typical size), and its mean barrier one of 0.23 eV (18%). In other hosts those are 0.16 eV (26%) and 0.18 eV (16%). A missed path leaves a barrier too high, and a missed site leaves a solution energy too high and usually its barrier too low. A settling of the glass that no run exposed counts as binding, and leaves a solution energy too low. The later rounds of the search lowered the first round's top by over 0.1 eV in 161 of 791 voids. In 5% of hops the motion across the top is chiefly the host's, so the barrier of the guest's own step may differ. In 15 cases, a search twice as hard from another seed moved 90 solution energies by a mean of 0.24 eV (31% of their mean size): 22 down and 14 up by over 0.1 eV, and at worst by 2.0. It moved 88 barriers by a mean of 0.29 eV (22% of their mean size): 22 down and 24 up by over 0.1 eV, and at worst by 2.5. It moved those 15 cases' mean barriers by a mean of 0.16 eV (12% of their mean size). Going from the one k-point to the mesh moved 1309 barriers of voids and vacancies by a mean of 0.05 eV (5% of their mean size), and a 3×3×3 mesh then moved 16 voids' barriers by a mean of 0.02 eV (1% of their mean size). VASP's r²SCAN, on the same structures, differed from 23 barriers by a mean of 0.005 eV (0.5% of their mean size). The test of a top's order left 13 voids' barriers unchanged, 12 of them in metallic glasses. Three more, in trial cells of nitrides, gave no comparison, as the repeat found a lower start. No larger cell was tried.", "the_host": {"cells": "3 periodic cells with no surface, chosen from four or five for a low energy and no strong Bragg peak, though so small a cell can be partly ordered or demixed. Learned potentials quenched them from the melt (NEP89, under 1 GPa, at about 40 and 100 K/ps), with springs to keep hot anions from pairing. The learned PET-MAD-S 1.6 annealed each briefly and kept whichever of 540 or more local disturbances, swaps of unlike atoms among them, lowered it, and r²SCAN relaxed it to about zero stress. Such a glass can still settle further, and a deposited film can be more porous, less pure or crystalline.", "atoms_in_a_cell": {"N": 28, "Ru": 40, "Ta": 40}, "in_r²SCAN_without_spin": {"density_g_cm3": 13.24, "one_cell's_rough_bulk_modulus_GPa": 230, "states_at_the_Fermi_level_per_eV_and_atom": 0.48, "mean_Bader_charges_e": {"N": -1.59, "Ru": -0.57, "Ta": 1.68}}}, "over_the_voids": {"solution_energy_eV": {"count": 6, "mean": {"r²SCAN": 1.69, "PBEsol": 1.38, "RPBE": 1.74}, "r²SCAN's_range": [1.15, 2.18], "r²SCAN's_standard_error": 0.2, "methods'_agreement_beyond_0.05_eV": {"on_each_member's_sign": {"agree": 6, "disagree": 0}, "on_each_pair's_order": {"agree": 10, "disagree": 3, "too_close_to_tell": 2}}}, "barrier_eV": {"count": 6, "mean": {"r²SCAN": 2.05, "PBEsol": 2.0, "RPBE": 1.93}, "r²SCAN's_range": [1.84], "r²SCAN's_standard_error": 0.1, "methods'_agreement_beyond_0.05_eV": {"on_each_member's_sign": {"agree": 6, "disagree": 0}, "on_each_pair's_order": {"agree": 11, "disagree": 3, "too_close_to_tell": 1}}}, "top_over_the_element_eV": {"count": 6, "mean": {"r²SCAN": 3.74, "PBEsol": 3.39}, "r²SCAN's_range": [3.18, 4.12], "r²SCAN's_standard_error": 0.18, "methods'_agreement_beyond_0.05_eV": {"on_each_member's_sign": {"agree": 6, "disagree": 0}, "on_each_pair's_order": {"agree": 11, "disagree": 1, "too_close_to_tell": 3}}}}, "voids": [{"cell": 1, "solution_energy_eV": {"r²SCAN": 1.15, "PBEsol": 0.77, "RPBE": 1.11}, "barrier_eV": {"PBEsol": 2.21, "RPBE": 2.38}, "top_over_the_element_eV": {"PBEsol": 2.98, "RPBE": 3.49}, "end_over_start_eV": {"PBEsol": 1.34, "RPBE": 1.23}, "log10_of_the_hop's_rate_per_s": {"100 °C": {"r²SCAN": -21.2, "PBEsol": -16.9, "RPBE": -19.2, "spread": 4.3}, "400 °C": {"r²SCAN": -5.7, "PBEsol": -3.4, "RPBE": -4.6, "spread": 2.3}}, "in_r²SCAN": {"start's_distance_from_the_void_Å": 0.7, "at_the_start": {"neighbours": {"Ru": {"count": 5, "shortest_Å": 2.58, "mean_Å": 2.68}, "Ta": {"count": 5, "shortest_Å": 2.81, "mean_Å": 3.17}}, "charge_e": 0.16, "volume_Å³": 18.2, "moment_μB": 0.0, "atoms_near": "Ru 0.90 1.83 -1.58; Ru -2.63 -0.48 -0.44; Ru -0.57 -1.60 -2.11; Ru -1.35 -1.65 1.68; Ru 1.20 -0.80 2.30; Ta -0.80 1.24 2.39; N 0.28 0.22 -2.85; Ta 0.76 -2.89 0.02; Ta 2.19 -0.47 -2.30; N 1.22 1.30 2.68; N 2.28 -2.10 -0.99; Ta 3.18 -0.86 0.45; Ta -1.73 0.75 -2.94"}, "host_atoms_displaced_over_1_Å_at_the_start": {"N": 5}, "rise_in_the_cell's_pressure_on_insertion_GPa": 4.41, "estimated_change_at_a_relaxed_volume_eV": {"solution_energy": -0.36, "barrier": 0.01}, "at_the_top": {"neighbours": {"N": {"count": 1, "shortest_Å": 2.48, "mean_Å": 2.48}, "Ru": {"count": 2, "shortest_Å": 2.48, "mean_Å": 2.51}, "Ta": {"count": 5, "shortest_Å": 2.69, "mean_Å": 3.01}}, "charge_e": 0.08, "volume_Å³": 18.9, "moment_μB": 0.0, "atoms_near": "N 2.36 0.75 -0.13; Ru -0.25 -1.98 1.48; Ru -0.89 0.92 -2.19; Ta -2.37 0.40 1.19; Ta 2.26 -1.44 -0.42; Ta 1.08 2.56 -0.43; N -1.32 1.46 2.63; N 1.11 -2.59 -1.79; Ta 1.02 -0.92 -3.09; Ta -0.40 -3.35 -0.74; N -0.38 2.87 -1.92; N -0.38 3.39 0.93"}, "moving_most_across_the_top": "the guest", "at_the_end": {"neighbours": {"Ru": {"count": 5, "shortest_Å": 2.62, "mean_Å": 2.73}, "Ta": {"count": 5, "shortest_Å": 2.8, "mean_Å": 3.09}}, "charge_e": 0.31, "volume_Å³": 16.2, "moment_μB": 0.0}, "jump_Å": 4.28, "neighbours_left_behind": 8, "other_atoms_that_moved_over_1_Å": ["N 1.9", "Ta 1.8", "Ru 1.8", "N 1.7", "N 1.3", "N 1.2", "Ta 1.1", "Ta 1.1", "Ta 1.0"], "band": [[0.0, 0.0], [0.1, 1.27], [0.1, 0.72], [0.2, 0.72], [0.1, 0.84], [0.2, 1.69], [0.5, 2.01], [1.5, 2.58], [3.1, 2.51], [4.2, 1.9], [4.3, 1.32]], "other_bands'_tops_eV": ["3.05 (unfinished)", "6.03 (unfinished)"], "moved_with_spin": false, "rise_in_the_cell's_pressure_from_start_to_top_GPa": -0.05}}, {"cell": 1, "took_the_site_of_a_host_atom": "Ta", "solution_energy_eV": {"r²SCAN": 2.17, "PBEsol": 1.99, "RPBE": 2.06}, "barrier_eV": {"r²SCAN": 1.93, "PBEsol": 1.97, "RPBE": 1.79}, "top_over_the_element_eV": {"r²SCAN": 4.1, "PBEsol": 3.96, "RPBE": 3.85}, "end_over_start_eV": {"r²SCAN": 0.68, "PBEsol": 1.08, "RPBE": 0.59}, "log10_of_the_hop's_rate_per_s": {"100 °C": {"r²SCAN": -13.2, "PBEsol": -13.7, "RPBE": -11.3, "spread": 2.4}, "400 °C": {"r²SCAN": -1.3, "PBEsol": -1.6, "RPBE": -0.3, "spread": 1.3}}, "in_r²SCAN": {"start's_distance_from_the_void_Å": 2.6, "at_the_start": {"neighbours": {"Ru": {"count": 5, "shortest_Å": 2.86, "mean_Å": 2.95}, "Ta": {"count": 7, "shortest_Å": 2.88, "mean_Å": 3.18}}, "charge_e": 0.27, "volume_Å³": 18.4, "moment_μB": 0.0, "atoms_near": "Ru -2.27 -0.63 1.61; Ru 1.75 1.70 1.50; Ta -1.48 1.83 -1.67; Ru 2.71 0.75 -0.66; N -1.08 -2.35 -1.36; N 0.61 -2.70 1.08; Ta -1.23 2.47 1.09; Ru 0.13 0.21 3.01; Ta 2.08 -1.46 1.70; N 0.77 -1.26 -2.73; Ru 1.02 2.86 -0.74; Ta 0.83 0.83 -3.04; Ta 2.45 -1.57 -1.50; Ta -1.54 -1.00 -2.72; Ta -0.68 -2.20 2.70; N -2.66 1.38 1.92"}, "host_atoms_displaced_over_1_Å_at_the_start": {"N": 4, "Ru": 1, "Ta": 1}, "rise_in_the_cell's_pressure_on_insertion_GPa": 4.69, "estimated_change_at_a_relaxed_volume_eV": {"solution_energy": -0.41, "barrier": -0.23}, "at_the_top": {"neighbours": {"N": {"count": 1, "shortest_Å": 2.31, "mean_Å": 2.31}, "Ru": {"count": 4, "shortest_Å": 2.5, "mean_Å": 2.76}, "Ta": {"count": 5, "shortest_Å": 2.77, "mean_Å": 3.13}}, "charge_e": 0.4, "volume_Å³": 17.1, "moment_μB": 0.0, "atoms_near": "N 0.48 -1.97 -1.10; Ru -0.79 -0.17 2.36; Ru 2.05 1.41 1.05; Ta 0.22 2.47 -1.24; Ta 0.19 -0.71 -2.68; Ru -2.76 -0.74 0.08; Ru -2.16 1.40 -1.50; Ta 0.47 -3.07 0.53; N -1.21 1.83 2.44; N 2.12 -2.18 1.38; Ta 0.20 2.99 1.65; Ru -1.35 -2.76 -1.59; N 2.43 -0.74 -2.37; Ta -2.87 1.50 1.44"}, "moving_most_across_the_top": "the guest", "at_the_end": {"neighbours": {"Ru": {"count": 5, "shortest_Å": 2.57, "mean_Å": 2.76}, "Ta": {"count": 5, "shortest_Å": 2.9, "mean_Å": 3.08}}, "charge_e": 0.26, "volume_Å³": 16.9, "moment_μB": 0.0}, "jump_Å": 2.79, "neighbours_left_behind": 8, "other_atoms_that_moved_over_1_Å": ["Ru 2.6", "Ta 2.0", "Ru 1.7", "Ru 1.3", "Ru 1.2", "Ta 1.2", "Ru 1.0"], "band": [[0.0, 0.0], [0.1, 0.34], [0.1, 0.26], [0.2, 0.49], [0.6, 0.71], [1.1, 1.17], [1.7, 1.87], [2.4, 1.09], [2.7, 0.92], [2.8, 0.83], [2.8, 0.67]], "other_bands'_tops_eV": ["2.52 (unfinished)"], "moved_with_spin": false, "rise_in_the_cell's_pressure_from_start_to_top_GPa": 1.15}}, {"cell": 2, "solution_energy_eV": {"r²SCAN": 1.19, "PBEsol": 0.75, "RPBE": 1.29}, "barrier_eV": {"r²SCAN": 1.99, "PBEsol": 2.03, "RPBE": 2.04}, "top_over_the_element_eV": {"r²SCAN": 3.18, "PBEsol": 2.78, "RPBE": 3.33}, "end_over_start_eV": {"r²SCAN": 1.67, "PBEsol": 1.7, "RPBE": 1.78}, "log10_of_the_hop's_rate_per_s": {"100 °C": {"r²SCAN": -14.0, "PBEsol": -14.5, "RPBE": -14.6, "spread": 0.6}, "400 °C": {"r²SCAN": -1.7, "PBEsol": -2.0, "RPBE": -2.1, "spread": 0.4}}, "in_r²SCAN": {"start's_distance_from_the_void_Å": 1.1, "at_the_start": {"neighbours": {"N": {"count": 2, "shortest_Å": 2.28, "mean_Å": 2.31}, "Ru": {"count": 1, "shortest_Å": 2.88, "mean_Å": 2.88}, "Ta": {"count": 6, "shortest_Å": 2.87, "mean_Å": 3.02}}, "charge_e": 0.55, "volume_Å³": 18.6, "moment_μB": 0.0, "atoms_near": "N 1.06 -1.57 1.26; N -1.30 -0.36 1.91; N 1.25 -0.10 -2.43; Ta 1.72 1.78 -1.44; Ru 0.97 2.45 1.16; Ta -1.04 2.66 -0.48; Ta 0.82 -0.13 2.84; Ta -0.94 -2.40 1.66; Ta -0.76 0.42 -3.04; Ta -3.02 0.26 0.90; N -1.06 -1.58 -2.60; N -0.12 2.29 -2.28; Ru 3.21 0.83 0.61; N -0.55 -3.33 -0.11; N -3.34 -0.56 -0.92"}, "host_atoms_displaced_over_1_Å_at_the_start": {}, "rise_in_the_cell's_pressure_on_insertion_GPa": 1.05, "estimated_change_at_a_relaxed_volume_eV": {"solution_energy": -0.02, "barrier": -0.05}, "at_the_top": {"neighbours": {"N": {"count": 3, "shortest_Å": 2.15, "mean_Å": 2.2}, "Ru": {"count": 1, "shortest_Å": 3.22, "mean_Å": 3.22}, "Ta": {"count": 6, "shortest_Å": 2.64, "mean_Å": 2.96}}, "charge_e": 0.68, "volume_Å³": 17.5, "moment_μB": 0.0, "atoms_near": "N -1.60 1.34 -0.53; N 0.72 0.19 -2.09; N 1.41 -1.68 0.45; Ta 1.08 -0.54 2.35; N -0.89 -1.54 2.03; Ta -1.00 2.10 1.46; Ta -1.37 0.00 -2.41; Ta 1.21 -1.95 -1.60; N 0.81 1.62 2.57; Ru -1.88 -2.45 -0.92; N -2.98 -0.77 -1.30; Ta 0.06 -3.23 0.89; Ta 1.07 2.17 -2.49; N 3.03 -0.03 1.86"}, "moving_most_across_the_top": "the guest", "at_the_end": {"neighbours": {"N": {"count": 3, "shortest_Å": 2.19, "mean_Å": 2.31}, "Ru": {"count": 1, "shortest_Å": 2.61, "mean_Å": 2.61}, "Ta": {"count": 7, "shortest_Å": 2.71, "mean_Å": 2.94}}, "charge_e": 0.49, "volume_Å³": 16.4, "moment_μB": 0.0}, "jump_Å": 3.54, "neighbours_left_behind": 7, "other_atoms_that_moved_over_1_Å": [], "band": [[0.0, 0.0], [0.1, 0.26], [0.7, 0.26], [1.6, 0.9], [2.7, 2.15], [3.5, 1.71], [3.5, 1.84]], "band's_warnings": ["neb_end_point"], "other_bands'_tops_eV": ["2.30 (unfinished)", "2.81 (unfinished)", "3.54 (unfinished)"], "proposed_paths_that_gave_no_band": 1, "moved_with_spin": false, "rise_in_the_cell's_pressure_from_start_to_top_GPa": 0.89}}, {"cell": 2, "solution_energy_eV": {"r²SCAN": 2.18, "PBEsol": 1.39, "RPBE": 2.09}, "barrier_eV": {"r²SCAN": 1.95, "PBEsol": 2.14, "RPBE": 1.79}, "top_over_the_element_eV": {"r²SCAN": 4.12, "PBEsol": 3.54, "RPBE": 3.88}, "end_over_start_eV": {"r²SCAN": 1.64, "PBEsol": 1.99, "RPBE": 1.46}, "log10_of_the_hop's_rate_per_s": {"100 °C": {"r²SCAN": -13.4, "PBEsol": -16.1, "RPBE": -11.3, "spread": 4.8}, "400 °C": {"r²SCAN": -1.4, "PBEsol": -2.9, "RPBE": -0.3, "spread": 2.6}}, "in_r²SCAN": {"start's_distance_from_the_void_Å": 2.4, "at_the_start": {"neighbours": {"N": {"count": 1, "shortest_Å": 2.49, "mean_Å": 2.49}, "Ru": {"count": 2, "shortest_Å": 2.65, "mean_Å": 2.88}, "Ta": {"count": 8, "shortest_Å": 2.94, "mean_Å": 3.18}}, "charge_e": 0.11, "volume_Å³": 20.4, "moment_μB": 0.0, "atoms_near": "N -2.31 0.09 0.94; Ru 1.71 -0.09 2.03; Ta 2.54 1.12 -0.97; N 1.05 2.58 -0.97; Ta 2.13 -2.08 0.33; Ta -2.82 0.48 -1.01; N -0.85 -1.61 -2.48; Ru -2.31 -1.98 0.56; Ta -1.62 -0.37 2.80; Ta -0.96 2.92 -1.11; Ta 1.25 -1.26 -2.76; N -1.59 1.50 -2.47; Ta -2.15 2.10 1.47; Ta -0.52 -3.11 -1.14; Ru 0.75 2.37 2.33; N 3.00 -0.89 -1.45; N -1.19 -2.40 2.27"}, "host_atoms_displaced_over_1_Å_at_the_start": {"N": 3, "Ru": 4, "Ta": 2}, "rise_in_the_cell's_pressure_on_insertion_GPa": 2.63, "estimated_change_at_a_relaxed_volume_eV": {"solution_energy": -0.14, "barrier": -0.19}, "at_the_top": {"neighbours": {"N": {"count": 1, "shortest_Å": 2.52, "mean_Å": 2.52}, "Ru": {"count": 3, "shortest_Å": 2.6, "mean_Å": 2.87}, "Ta": {"count": 5, "shortest_Å": 2.92, "mean_Å": 3.1}}, "charge_e": 0.32, "volume_Å³": 20.3, "moment_μB": 0.0, "atoms_near": "N 0.68 1.32 -2.04; Ru 1.78 -1.55 1.08; Ru 0.81 2.05 1.77; N -1.59 0.05 2.39; Ta -2.79 0.69 0.51; N -2.62 -1.33 -0.13; Ta 2.15 -0.20 -2.08; Ta -1.40 1.65 -2.18; Ta 1.32 2.77 -0.68; Ru -1.19 2.93 0.41; Ru -0.01 -1.26 3.12; Ta -2.17 -1.88 1.79; Ru 3.28 0.78 0.52"}, "moving_most_across_the_top": "Ru, 2.8 Å from the guest", "at_the_end": {"neighbours": {"N": {"count": 1, "shortest_Å": 2.5, "mean_Å": 2.5}, "Ru": {"count": 5, "shortest_Å": 2.6, "mean_Å": 2.83}, "Ta": {"count": 6, "shortest_Å": 2.93, "mean_Å": 3.14}}, "charge_e": 0.46, "volume_Å³": 17.9, "moment_μB": 0.0}, "jump_Å": 2.43, "neighbours_left_behind": 6, "other_atoms_that_moved_over_1_Å": ["Ru 1.9", "N 1.2", "Ru 1.0"], "band": [[0.0, 0.0], [0.2, 0.11], [0.3, 0.15], [0.3, 0.12], [0.7, 0.42], [1.4, 1.53], [1.8, 1.81], [2.3, 1.51], [2.4, 1.45]], "other_bands'_tops_eV": ["2.97", "2.31 (to no well)"], "moved_with_spin": false, "rise_in_the_cell's_pressure_from_start_to_top_GPa": 1.41}}, {"cell": 3, "took_the_site_of_a_host_atom": "N", "solution_energy_eV": {"r²SCAN": 1.4, "PBEsol": 1.53, "RPBE": 1.78}, "barrier_eV": {"r²SCAN": 1.84, "PBEsol": 1.57, "RPBE": 1.61}, "top_over_the_element_eV": {"r²SCAN": 3.24, "PBEsol": 3.11, "RPBE": 3.39}, "end_over_start_eV": {"r²SCAN": 1.42, "PBEsol": 1.19, "RPBE": 1.21}, "log10_of_the_hop's_rate_per_s": {"100 °C": {"r²SCAN": -12.0, "PBEsol": -8.4, "RPBE": -8.9, "spread": 3.6}, "400 °C": {"r²SCAN": -0.6, "PBEsol": 1.4, "RPBE": 1.1, "spread": 2.0}}, "in_r²SCAN": {"start's_distance_from_the_void_Å": 2.8, "at_the_start": {"neighbours": {"Ru": {"count": 3, "shortest_Å": 2.56, "mean_Å": 2.73}, "Ta": {"count": 7, "shortest_Å": 2.77, "mean_Å": 3.04}}, "charge_e": -0.15, "volume_Å³": 19.0, "moment_μB": 0.0, "atoms_near": "Ru -2.04 -1.20 -0.96; Ru 1.45 2.35 -0.23; Ta 2.76 0.02 0.15; Ta -1.91 1.51 1.41; Ru 1.36 -2.26 -1.17; Ta 1.12 1.09 2.43; N -0.61 -2.20 1.96; Ta 1.31 0.99 -2.62; Ta -1.93 1.21 -2.14; Ta -2.42 -1.43 1.48; N 2.61 -0.69 -1.80; Ta 1.46 -2.18 2.16; N 2.76 -2.09 0.52; N -0.65 1.79 3.04"}, "host_atoms_displaced_over_1_Å_at_the_start": {"N": 1, "Ru": 1, "Ta": 1}, "rise_in_the_cell's_pressure_on_insertion_GPa": 3.84, "estimated_change_at_a_relaxed_volume_eV": {"solution_energy": -0.28, "barrier": 0.08}, "at_the_top": {"neighbours": {"Ru": {"count": 5, "shortest_Å": 2.59, "mean_Å": 2.83}, "Ta": {"count": 6, "shortest_Å": 2.69, "mean_Å": 2.99}}, "charge_e": -0.06, "volume_Å³": 17.9, "moment_μB": 0.0, "atoms_near": "Ru -0.21 1.13 -2.32; Ru 2.21 0.27 -1.39; Ta -2.16 -0.44 1.55; Ru -0.82 -2.63 -0.32; Ta 0.94 -0.92 2.51; Ta 0.87 -1.53 -2.35; Ta 1.50 2.15 1.55; Ru -0.30 2.95 -0.69; Ru -2.78 1.25 -0.71; Ta -2.05 -1.01 -2.14; N -0.81 -0.15 3.08; Ta 2.54 -2.03 0.28; N 1.75 2.91 -0.30; N -2.82 1.38 1.40; N -0.23 2.51 2.51"}, "moving_most_across_the_top": "Ru, 2.6 Å from the guest", "at_the_end": {"neighbours": {"Ru": {"count": 5, "shortest_Å": 2.61, "mean_Å": 2.95}, "Ta": {"count": 6, "shortest_Å": 2.81, "mean_Å": 3.02}}, "charge_e": -0.05, "volume_Å³": 18.9, "moment_μB": 0.0}, "jump_Å": 2.27, "neighbours_left_behind": 3, "other_atoms_that_moved_over_1_Å": ["Ru 2.7", "Ru 1.7"], "band": [[0.0, 0.0], [0.1, 0.31], [0.7, 0.47], [1.2, 1.14], [1.5, 0.92], [1.8, 1.2], [2.0, 1.68], [2.0, 1.79], [2.0, 1.77], [2.2, 1.61], [2.3, 1.38]], "other_bands'_tops_eV": ["1.91", "2.28", "1.26 (to no well)", "2.60 (to no well)", "2.75 (unfinished)", "3.02 (unfinished)"], "moved_with_spin": false, "rise_in_the_cell's_pressure_from_start_to_top_GPa": -0.61}}, {"cell": 3, "solution_energy_eV": {"r²SCAN": 2.05, "PBEsol": 1.87, "RPBE": 2.13}, "barrier_eV": {"r²SCAN": 2.05, "PBEsol": 2.09, "RPBE": 1.96}, "top_over_the_element_eV": {"r²SCAN": 4.1, "PBEsol": 3.96, "RPBE": 4.09}, "end_over_start_eV": {"r²SCAN": 0.49, "PBEsol": 0.48, "RPBE": 0.54}, "log10_of_the_hop's_rate_per_s": {"100 °C": {"r²SCAN": -14.8, "PBEsol": -15.4, "RPBE": -13.5, "spread": 1.9}, "400 °C": {"r²SCAN": -2.2, "PBEsol": -2.5, "RPBE": -1.5, "spread": 1.0}}, "in_r²SCAN": {"start's_distance_from_the_void_Å": 1.9, "at_the_start": {"neighbours": {"Ru": {"count": 5, "shortest_Å": 2.53, "mean_Å": 2.91}, "Ta": {"count": 6, "shortest_Å": 2.64, "mean_Å": 2.98}}, "charge_e": -0.07, "volume_Å³": 17.8, "moment_μB": 0.0, "atoms_near": "Ru -1.23 -2.10 -0.69; Ta 0.50 1.20 2.30; Ta 1.39 -0.11 -2.32; N -1.54 0.67 2.35; Ta -1.81 2.15 0.75; Ru 2.76 0.62 0.82; Ru -1.82 -1.35 1.90; Ta 1.63 -2.49 -0.33; Ru -0.59 1.99 -2.17; N 1.43 1.90 -1.84; Ru 1.33 -1.60 2.30; Ta -1.70 -0.25 -2.76; Ta 1.10 3.22 -0.29"}, "host_atoms_displaced_over_1_Å_at_the_start": {"N": 1, "Ta": 1}, "rise_in_the_cell's_pressure_on_insertion_GPa": 3.64, "estimated_change_at_a_relaxed_volume_eV": {"solution_energy": -0.25, "barrier": -0.13}, "at_the_top": {"neighbours": {"Ru": {"count": 3, "shortest_Å": 2.57, "mean_Å": 2.89}, "Ta": {"count": 7, "shortest_Å": 2.73, "mean_Å": 2.99}}, "charge_e": -0.3, "volume_Å³": 20.0, "moment_μB": 0.0, "atoms_near": "Ru -1.14 -1.33 1.88; Ta 2.16 0.74 -1.49; Ta -1.32 0.75 -2.37; Ta -2.83 -0.30 0.10; Ta 2.41 -1.62 0.51; Ta 1.24 1.24 2.39; Ru 0.89 -1.31 -2.60; Ru 0.12 2.70 -1.42; Ta -1.50 -2.22 -1.77; Ta -1.08 2.98 1.35; N 2.75 -1.41 -1.59; N -2.87 1.73 1.06; Ru 0.62 -3.39 -0.90; N -3.09 0.93 -1.54; N -0.64 1.85 3.00"}, "moving_most_across_the_top": "the guest", "at_the_end": {"neighbours": {"Ru": {"count": 4, "shortest_Å": 2.66, "mean_Å": 2.77}, "Ta": {"count": 7, "shortest_Å": 2.81, "mean_Å": 2.94}}, "charge_e": -0.44, "volume_Å³": 19.1, "moment_μB": 0.0}, "jump_Å": 2.03, "neighbours_left_behind": 6, "other_atoms_that_moved_over_1_Å": ["Ru 2.5", "Ru 2.0", "Ta 1.5"], "band": [[0.0, 0.0], [0.1, 0.0], [0.3, 0.38], [0.4, 0.97], [0.5, 1.31], [0.7, 1.62], [1.0, 1.75], [1.2, 1.93], [1.7, 1.37], [1.8, 0.96], [2.0, 0.45]], "other_bands'_tops_eV": ["1.99", "2.07 (unfinished)", "2.36 (unfinished)", "2.49 (unfinished)", "2.53 (unfinished)"], "moved_with_spin": false, "rise_in_the_cell's_pressure_from_start_to_top_GPa": 0.8}}], "run_times": ["a search for paths on the learned potential PET-MAD-S 1.6 (109 atoms): 4,727 s on 16 vCPUs (AMD EPYC).", "r²SCAN relaxations and elastic bands in our DFT code, for a guest in a void, 20 runs (109 atoms): 34 to 212 s each on one H100.", "searches for saddles and their ends with a learned potential, and not DFT, 9 runs (109 atoms): 24 to 160 s each on one shared H100.", "a search for paths on the learned potential PET-MAD-S 1.6, 4 runs (109 atoms): 1,190 to 2,540 s each on 4 vCPUs (AMD EPYC).", "searches for lower electronic states, and single points in r²SCAN, PBEsol and RPBE, in our DFT code, 7 runs (108 to 109 atoms): 48 to 165 s each on one H100.", "r²SCAN relaxation of an element's crystal in our DFT code (1 atoms): 19 s on 8 vCPUs (AMD EPYC).", "PBEsol relaxation of an element's crystal in our DFT code (1 atoms): 16 s on 8 vCPUs (AMD EPYC).", "RPBE relaxation of an element's crystal in our DFT code (1 atoms): 20 s on 8 vCPUs (AMD EPYC).", "searches for lower electronic states, and single points in r²SCAN, PBEsol and RPBE, in our DFT code, 2 runs (108 atoms): 45 to 55 s each on one H200."]}